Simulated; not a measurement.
{"formula": "Ca3Ga2GeSi", "space_group": "Imm2", "property": "optical response and colour of a metal", "method": {"name": "r²SCAN", "program": "dft", "known_error": "In our tests on 21 metals, its reflectance near 633 nm missed the measured one by 4 percentage points in the median, but by 19 to 28 in copper, TiN and AuAl₂, and in an earlier test by 38 in VN."}, "notes": ["The spectrum is that of independent particles, without local fields or spin–orbit coupling. The free electrons' damping isn't calculated, but taken as 0.1 eV. The transitions between bands are smeared by 0.1 eV, and their lifetimes, which would smooth peaks and dips, are left out.", "A reflectance is a flat surface's at normal incidence, and the colour is that of its mirror reflection in daylight. They and ε are means over polarisations. The film is free-standing and has that mean ε, and the sunlight is AM1.5G. The sphere is far smaller than the wavelength, and a value for a range is a mean over photon energy.", "The lowest plasmon is taken as the first energy at which ε₁ rises through zero with an ε₂ under 2, or under 5 if that zero is sharp. The strongest peak of energy loss can lie far higher."], "values": {"unscreened_plasma_energy_of_free_electrons_eV": 2.73, "least_unscreened_plasma_energy_over_polarisations_eV": 1.26, "polarisation_of_plasmon_and_onset": "along a", "lowest_plasmon_eV": 0.75, "interband_onset_eV": 0.68, "width_of_clear_window_above_plasmon_eV": 0.0, "reflectance_percent": {"450 nm": 46, "550 nm": 43, "633 nm": 40, "650 nm": 40}, "permittivity_at_633_nm": {"ε1": 13, "ε2": 12}, "interband_ε2": {"0.5 eV": 5.9, "0.75 eV": 5.1, "1 eV": 12, "1.25 eV": 13, "1.5 eV": 7.4, "2 eV": 13, "3 eV": 15, "5 eV": 7.3}, "colour_CIELAB": {"L*": 72, "a*": -1, "b*": -3, "C*": 3}, "sunlight_absorbed_by_an_opaque_piece_percent": 58, "daylight_through_a_10_nm_film_percent": 27, "width_of_hyperbolic_range_eV": 0.62, "absorption_of_a_small_sphere_in_water_um2_per_um3": {"400 to 700 nm": 11, "700 to 1350 nm": 5.8}, "mean_interband_ε2_from_800_to_2500_nm": 8.9}, "structure": {"cell": {"a": 4.057, "b": 4.506, "c": 18.191}, "sites": [["Ca", "2a", 0, 0, 0], ["Ca", "2a", 0, 0, 0.3683], ["Ca", "2b", 0, 0.5, 0.6832], ["Ga", "2b", 0, 0.5, 0.117], ["Ga", "2b", 0, 0.5, 0.2495], ["Ge", "2a", 0, 0, 0.8285], ["Si", "2a", 0, 0, 0.5417]], "relaxed_in": "r²SCAN", "starting_structure": "a calculated one from the Open Quantum Materials Database"}, "ground_state": {"method": "r²SCAN", "program": "dft", "energy_above_hull_meV_per_atom": 0, "magnetic_order": "none"}, "notes_on_the_results": {"notes": ["The free electrons' plasma energy is 2.73 eV (3.3 along a, 3.1 along b and 1.3 along c). The plasmon is given for light polarised along a, where the crystal conducts best. With the transitions between bands, the lowest plasmon lies at 0.75 eV, where that polarisation's ε₁ rises through zero and ε₂, with the free electrons' part, is 3.7. With such a loss a zero counts only if its width is under a fifth of its energy, and this one's width is 0.13 eV, which depends on the assumed damping. By axis, the lowest plasmons are: 0.75 eV along a, none under 8 eV (a zero at 1.09 eV is too damped) along b and none under 8 eV (a zero at 0.23 eV is too damped) along c.", "Up to 8 eV, the mean ε₂ of the transitions between bands has local peaks of 14 at 1.2 eV and 18 at 2.5 eV. For light polarised along a, the ε₂ of the transitions between bands first reaches 1 at 0.68 eV. It is over 1 at the plasmon, so no clear window, in which it would stay under 1, opens there.", "At 633 nm, by axis, ε is 16 + 19i along a, 10 + 5.9i along b and 14 + 13i along c. Depending on the polarisation, it reflects 48% along a, 32% along b and 42% along c, a contrast of 16 points.", "Between 0.5 and 5 eV, a small sphere of it in water absorbs with its most prominent peak at 0.99 eV, where its cross-section for each volume is 10 μm² per μm³ and ε is −2.6 + 3.8i for the polarisation that absorbs most. By 5 eV that cross-section has risen further, to 71. The sphere's plasmon needs ε₁ near −3.5 and a small ε₂.", "From 0.3 eV, the lowest energy that is looked at, to 0.92 eV the crystal is hyperbolic: ε₁ is negative for one polarisation and positive for another, and in both larger in size than ε₂. The loss matters least at 0.42 eV, where ε is −41 + 14i along a, −34 + 27i along b and 19 + 2.9i along c. Its upper end is set by the negative ε₁, and just beyond it ε is −4.4 + 4.5i along b."]}, "run_times": {"this_property": ["r²SCAN single point with independent-particle optics (7 atoms, 392 k-points, 196-point k-mesh for the optics, 100 bands, k·p interpolation between the k-points): 76 s on 4 vCPUs (AMD EPYC)."]}}